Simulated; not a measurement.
{"material": "amorphous Si₄₉Y₃₀Al₂₁ oxynitride with 32% N", "nominal_atomic_percent": {"Al": 8.39, "N": 19.22, "O": 40.85, "Si": 19.57, "Y": 11.98}, "how_its_cells_were_made": "The learned potential PET-MAD-S 1.6 cooled 6 melts of about 100 atoms (starting temperature 3600 to 4500 K) at 80 to 98 K/ps, with its pressure corrected to DFT's, to 45% of their starting temperature, and then to 300 K in a few ps. VASP, in r²SCAN+rVV10 without spin, then relaxed each glass's atoms and volume at 0 K. Springs kept the hot anions from pairing. So fast a quench leaves more disorder than a real glass has, and the composition may really crystallise or unmix.", "cell": "Number 3 of 6. One cell's values scatter about the glass's.", "atoms_in_the_cell": {"Al": 9, "N": 19, "O": 41, "Si": 19, "Y": 12}, "structure": {"method": "A learned potential's quench, last relaxed in r²SCAN+rVV10 by our DFT code.", "cubic_cell_side_angstrom": 10.847, "positions_angstrom": {"Al": [[8.74, 0.63, 9.91], [0.79, 2.11, 10.15], [4.99, 4.05, 1.14], [6.77, 6.61, 8.36], [4.19, 8.19, 8.88], [6.18, 1.01, 1.11], [1.89, 7.97, 10.12], [2.03, 8.9, 2.37], [0.84, 0.76, 2.39]], "N": [[1.6, 1.68, 0.92], [7.74, 6.79, 9.89], [5.84, 6.79, 4.64], [8.19, 5.99, 1.41], [1.3, 2.32, 3.37], [6.65, 2.45, 6.28], [3.44, 7.55, 2.7], [6.67, 2.77, 9.16], [3.71, 0.12, 4.76], [2.41, 8.21, 8.35], [1.39, 9.36, 6.02], [1.19, 4.57, 1.65], [1.38, 10.29, 3.5], [9.32, 2.58, 2.15], [10.13, 10.59, 1.89], [7.9, 0.77, 0.69], [3.57, 7.62, 5.7], [9.8, 2.35, 9.76], [1.37, 9.24, 0.51]], "O": [[3.51, 10.16, 1.97], [7.77, 10.66, 8.66], [6.25, 2.74, 1.43], [9.86, 8.04, 0.42], [3.91, 5.58, 0.85], [6.52, 5.07, 7.43], [5.08, 0.86, 10.61], [0.22, 4.19, 7.81], [4.47, 3.01, 4.8], [8.61, 7.82, 4.2], [7.07, 8.17, 7.46], [10.1, 1.65, 7.31], [1.51, 0.83, 9.15], [3.67, 7.99, 10.68], [5.56, 0.63, 2.73], [3.5, 3.3, 2.25], [6.39, 10.48, 6.5], [10.08, 5.37, 10.57], [1.43, 3.8, 10.0], [1.6, 6.27, 10.31], [4.96, 6.65, 8.57], [9.42, 10.03, 6.07], [10.04, 2.49, 4.86], [4.15, 1.75, 8.38], [5.24, 9.13, 3.79], [10.08, 4.96, 3.68], [1.37, 1.11, 5.78], [5.25, 9.55, 8.74], [6.18, 4.9, 0.09], [8.62, 3.79, 7.67], [4.26, 3.26, 10.48], [5.8, 7.36, 1.15], [2.85, 4.83, 7.45], [1.15, 6.48, 6.4], [1.29, 3.91, 5.54], [8.14, 0.68, 3.64], [7.98, 3.84, 4.15], [0.7, 7.78, 2.99], [10.08, 10.28, 9.94], [3.23, 5.2, 4.31], [5.46, 4.53, 2.94]], "Si": [[9.1, 6.65, 0.13], [9.47, 3.47, 3.59], [0.85, 2.45, 4.95], [6.66, 9.74, 7.96], [0.8, 4.99, 0.09], [1.34, 4.88, 6.86], [8.86, 0.91, 2.12], [4.42, 7.67, 4.18], [9.93, 3.02, 8.17], [7.02, 3.44, 7.62], [1.84, 3.05, 1.96], [10.52, 9.56, 0.52], [6.84, 6.32, 0.44], [2.17, 7.95, 6.61], [4.18, 7.13, 1.24], [5.14, 2.18, 9.57], [4.06, 4.04, 3.64], [4.4, 10.48, 3.3], [2.08, 10.58, 4.99]], "Y": [[2.94, 0.14, 10.7], [1.21, 5.85, 3.56], [3.42, 5.03, 9.55], [4.64, 5.63, 6.18], [8.46, 1.08, 5.94], [7.0, 8.71, 5.2], [0.29, 10.57, 7.65], [4.75, 1.3, 6.41], [10.33, 9.16, 4.21], [6.42, 2.51, 3.77], [8.13, 3.46, 0.27], [7.75, 5.96, 3.59]]}}, "density": {"method": "The volume that VASP's r²SCAN+rVV10 gave after the learned potential's quench.", "known_error": "It was 4% from the measured density (root mean square) in 45 oxide glasses and dense films.", "g_per_cm3": 3.6}, "thermal_conductivity": {"method": "Calculated by the harmonic theory of Allen and Feldman, in r²SCAN+rVV10 without spin, by our plane-wave PAW DFT code. That relaxed the cell's atoms again at its volume, to 0.003 eV/Å, and found its force constants by perturbation theory, at 500 eV and Γ. They were interpolated to 4×4×4 wavevectors, with the long-ranged forces of the Born charges. A mode's diffusivity sums its couplings to the others by the heat flux, and we gave that sum's delta function a Gaussian's standard deviation of 1.4 meV, which is four spacings of the lower half of the modes. The modes have Bose–Einstein statistics, and the structure is frozen at every temperature. Anharmonicity, the long free paths of sound waves, any electrons' heat and a film's interfaces are left out.", "known_error": "It usually reads low, and it failed its check on films. For about 55 bulk oxide glasses at room temperature, it gave a median 0.8 of the measured value, and 0.65 to 1.1 for eight in ten. About a quarter of those were measured as diffusivities, which we multiplied by our own heat capacities. For 19 oxide and nitride films the median was 0.8 too, but that range was 0.5 to 1.6, and it predicted the changes between one laboratory's films no better than assuming none. In–Zn and In–Ga–Zn oxides read 0.45 to 0.75, and no oxide of Hf or Zr could be checked. Other temperatures are nearly unchecked, and the cold values can be much lower still, as Si₃N₄'s was at 100 K.", "at_300_k_w_per_m_k": 0.898, "along_x_y_and_z_at_300_k_w_per_m_k": [0.944, 0.914, 0.837], "by_temperature_w_per_m_k": {"100 K": 0.401, "150 K": 0.585, "200 K": 0.721, "250 K": 0.822, "300 K": 0.898, "400 K": 0.999, "500 K": 1.06, "600 K": 1.1}}, "dielectric_response": {"method": "Perturbation theory in r²SCAN+rVV10 by our DFT code, on a shifted 2×2×2 mesh, with the ions' part from the harmonic modes at Γ. One soft mode can dominate that part in a cell.", "known_error": "These weren't themselves checked against measurements. In 356 oxide cells both constants were a median 2% above those of a method in VASP, whose static constant erred by about 25% against measured oxides. That one was 1.6 to 1.8 times too high for five of nine films with much La or Zr, and only 0.4 to 0.6 of the four highest measured constants, those of Nb₂O₅, SrTa₂O₆, LaLuO₃ and a bismuth borate.", "electronic_dielectric_constant": 3.41, "static_dielectric_constant": 10.4, "mean_born_charges_e": {"Al": 2.69, "N": -2.36, "O": -2.04, "Si": 3.19, "Y": 3.64}}, "run_times": ["r²SCAN+rVV10 relaxation, perturbation theory with a field and Allen–Feldman sums in our DFT code (100 atoms): 367 s on 16 vCPUs (AMD EPYC)."]}